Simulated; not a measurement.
{"formula": "ZnNi2O4", "space_group": "P1", "property": "electric field gradients and quadrupole couplings", "method": {"name": "r²SCAN+U (U = 2.4 eV on Ni)", "program": "our DFT code", "known_error": "In our tests on 74 crystals, none a known magnet or with a U, 83 quadrupole couplings lay typically 10% from the measured ones, but small ones can be far off, and in four salts with nearly degenerate d orbitals Fe's Mössbauer splittings were mostly 1.6 to 3 times too large."}, "notes": ["The gradients are for atoms at rest. Vzz is the tensor's principal value of largest size. A coupling is the size of eQVzz/h, for the isotope's tabulated quadrupole moment Q (Stone, IAEA, INDC(NDS)-0833, 2021). A site's number counts its element's sites in the structure's order.", "The gradients are those of the magnetic state, whose order, uneven filling of the orbitals or slight distortion can give a site a gradient or an asymmetry that the structure's symmetry forbids. Where it makes a site's atoms differ, the largest is given. An NQR line leaves out the hyperfine field of that order, which would split it.", "The remaining notes are on the crystal's structure and ground state.", "In our tests on oxides of divalent Mn or Ni, the gap in r²SCAN with a U was mostly too narrow, by up to 1.8 eV.", "r²SCAN+U can choose the wrong magnetic order, or give one to a crystal that really has none."], "caution": "Some of these results are doubtful; see the notes after them.", "structure": {"cell": {"a": 5.789, "b": 5.794, "c": 14.266, "alpha": 89.31, "beta": 89.94, "gamma": 59.99}, "sites": [["Zn", "1a", 0, 0, 0], ["Zn", "1a", -0.0086, 0.9941, 0.6167], ["Zn", "1a", 0.0009, 0.9852, 0.2354], ["Zn", "1a", 0.327, 0.3345, 0.3326], ["Zn", "1a", 0.6482, 0.6676, 0.6656], ["Zn", "1a", 0.646, 0.6518, 0.9021], ["Ni", "1a", -0.0024, 0.4931, 0.1179], ["Ni", "1a", 0.1485, 0.1601, 0.7858], ["Ni", "1a", 0.1481, 0.6595, 0.7848], ["Ni", "1a", 0.3232, 0.326, 0.9512], ["Ni", "1a", 0.3308, 0.8272, 0.4497], ["Ni", "1a", 0.3348, 0.3206, 0.5706], ["Ni", "1a", 0.4979, 0.4918, 0.1169], ["Ni", "1a", 0.4988, 0.9926, 0.1173], ["Ni", "1a", 0.6614, 0.6599, 0.2831], ["Ni", "1a", 0.6497, 0.1586, 0.7843], ["Ni", "1a", 0.8299, 0.8267, 0.449], ["Ni", "1a", 0.8305, 0.3277, 0.4493], ["O", "1a", -0.0028, 0.0053, 0.8635], ["O", "1a", 0.024, 0.9814, 0.3717], ["O", "1a", 0.0152, 0.4717, 0.8569], ["O", "1a", 0.1804, 0.1795, 0.0485], ["O", "1a", 0.1555, 0.6837, 0.5209], ["O", "1a", 0.1542, 0.1402, 0.5211], ["O", "1a", 0.1833, 0.629, 0.0448], ["O", "1a", 0.2863, 0.8461, 0.7156], ["O", "1a", 0.2972, 0.3114, 0.7054], ["O", "1a", 0.3461, 0.3386, 0.1956], ["O", "1a", 0.3646, 0.8032, 0.1875], ["O", "1a", 0.464, 0.0235, 0.8573], ["O", "1a", 0.4657, 0.4718, 0.8539], ["O", "1a", 0.5086, 0.5171, 0.3785], ["O", "1a", 0.5081, 0.9634, 0.3765], ["O", "1a", 0.6316, 0.1807, 0.0452], ["O", "1a", 0.6354, 0.6733, 0.5286], ["O", "1a", 0.6494, 0.6456, 0.0388], ["O", "1a", 0.6907, 0.1451, 0.5182], ["O", "1a", 0.8112, 0.3557, 0.1898], ["O", "1a", 0.8155, 0.8067, 0.1879], ["O", "1a", 0.8332, 0.2991, 0.7133], ["O", "1a", 0.8319, 0.8453, 0.7139], ["O", "1a", 0.9615, 0.5136, 0.3783]], "relaxed_in": "r²SCAN+U (U = 2.4 eV on Ni)", "starting_structure": "a calculated one from the Materials Project"}, "values": {"sites": {"Zn1": {"Vzz_1e21_V_per_m2": -1.49, "asymmetry": 0.27, "Vzz_axis": "along c (towards a neighbouring O)", "isotope": "67Zn", "quadrupole_coupling_size_MHz": 4.41, "highest_NQR_line_MHz": 1.3}, "Zn2": {"Vzz_1e21_V_per_m2": -3.35, "asymmetry": 0.48, "Vzz_axis": "at 41° to its shortest bond (to O)", "isotope": "67Zn", "quadrupole_coupling_size_MHz": 9.88, "highest_NQR_line_MHz": 2.85}, "Zn3": {"Vzz_1e21_V_per_m2": -2.02, "asymmetry": 0.51, "Vzz_axis": "at 21° to its shortest bond (to O)", "isotope": "67Zn", "quadrupole_coupling_size_MHz": 5.96, "highest_NQR_line_MHz": 1.71}, "Zn4": {"Vzz_1e21_V_per_m2": -1.51, "asymmetry": 0.73, "Vzz_axis": "at 47° to its shortest bond (to O)", "isotope": "67Zn", "quadrupole_coupling_size_MHz": 4.45, "highest_NQR_line_MHz": 1.23}, "Zn5": {"Vzz_1e21_V_per_m2": -2.02, "asymmetry": 0.19, "Vzz_axis": "at 54° to its shortest bond (to O)", "isotope": "67Zn", "quadrupole_coupling_size_MHz": 5.95, "highest_NQR_line_MHz": 1.77}, "Zn6": {"Vzz_1e21_V_per_m2": -1.46, "asymmetry": 0.14, "Vzz_axis": "along c (towards a neighbouring O)", "isotope": "67Zn", "quadrupole_coupling_size_MHz": 4.32, "highest_NQR_line_MHz": 1.29}, "Ni1": {"Vzz_1e21_V_per_m2": -4.83, "asymmetry": 0.4, "isotope": "61Ni", "quadrupole_coupling_size_MHz": 18.9, "highest_NQR_line_MHz": 9.72}, "Ni2": {"Vzz_1e21_V_per_m2": -0.57, "asymmetry": 0.83, "isotope": "61Ni", "quadrupole_coupling_size_MHz": 2.24, "highest_NQR_line_MHz": 1.24}, "Ni3": {"Vzz_1e21_V_per_m2": -4.01, "asymmetry": 0.2, "isotope": "61Ni", "quadrupole_coupling_size_MHz": 15.7, "highest_NQR_line_MHz": 7.9}, "Ni4": {"Vzz_1e21_V_per_m2": -2.34, "asymmetry": 0.4, "isotope": "61Ni", "quadrupole_coupling_size_MHz": 9.15, "highest_NQR_line_MHz": 4.7}, "Ni5": {"Vzz_1e21_V_per_m2": -0.88, "asymmetry": 0.99, "isotope": "61Ni", "quadrupole_coupling_size_MHz": 3.45, "highest_NQR_line_MHz": 1.99}, "Ni6": {"Vzz_1e21_V_per_m2": 3.98, "asymmetry": 0.53, "isotope": "61Ni", "quadrupole_coupling_size_MHz": 15.6, "highest_NQR_line_MHz": 8.17}, "Ni7": {"Vzz_1e21_V_per_m2": -0.52, "asymmetry": 0.4, "isotope": "61Ni", "quadrupole_coupling_size_MHz": 2.04, "highest_NQR_line_MHz": 1.05}, "Ni8": {"Vzz_1e21_V_per_m2": -4.41, "asymmetry": 0.33, "isotope": "61Ni", "quadrupole_coupling_size_MHz": 17.3, "highest_NQR_line_MHz": 8.8}, "Ni9": {"Vzz_1e21_V_per_m2": 1.39, "asymmetry": 0.83, "isotope": "61Ni", "quadrupole_coupling_size_MHz": 5.46, "highest_NQR_line_MHz": 3.03}, "Ni10": {"Vzz_1e21_V_per_m2": -4.34, "asymmetry": 0.24, "isotope": "61Ni", "quadrupole_coupling_size_MHz": 17.0, "highest_NQR_line_MHz": 8.58}, "Ni11": {"Vzz_1e21_V_per_m2": -4.65, "asymmetry": 0.35, "isotope": "61Ni", "quadrupole_coupling_size_MHz": 18.2, "highest_NQR_line_MHz": 9.3}, "Ni12": {"Vzz_1e21_V_per_m2": -4.01, "asymmetry": 0.45, "isotope": "61Ni", "quadrupole_coupling_size_MHz": 15.7, "highest_NQR_line_MHz": 8.11}, "O1": {"Vzz_1e21_V_per_m2": 8.24, "asymmetry": 0.55, "isotope": "17O", "quadrupole_coupling_size_MHz": 5.1, "highest_NQR_line_MHz": 1.45}, "O2": {"Vzz_1e21_V_per_m2": 8.28, "asymmetry": 0.45, "isotope": "17O", "quadrupole_coupling_size_MHz": 5.13, "highest_NQR_line_MHz": 1.48}, "O3": {"Vzz_1e21_V_per_m2": -7.69, "asymmetry": 0.72, "isotope": "17O", "quadrupole_coupling_size_MHz": 4.76, "highest_NQR_line_MHz": 1.32}, "O4": {"Vzz_1e21_V_per_m2": -6.82, "asymmetry": 0.26, "isotope": "17O", "quadrupole_coupling_size_MHz": 4.22, "highest_NQR_line_MHz": 1.25}, "O5": {"Vzz_1e21_V_per_m2": -7.6, "asymmetry": 0.72, "isotope": "17O", "quadrupole_coupling_size_MHz": 4.71, "highest_NQR_line_MHz": 1.3}, "O6": {"Vzz_1e21_V_per_m2": -7.51, "asymmetry": 0.72, "isotope": "17O", "quadrupole_coupling_size_MHz": 4.65, "highest_NQR_line_MHz": 1.29}, "O7": {"Vzz_1e21_V_per_m2": -7.36, "asymmetry": 0.82, "isotope": "17O", "quadrupole_coupling_size_MHz": 4.55, "highest_NQR_line_MHz": 1.24}, "O8": {"Vzz_1e21_V_per_m2": -8.63, "asymmetry": 0.61, "isotope": "17O", "quadrupole_coupling_size_MHz": 5.35, "highest_NQR_line_MHz": 1.51}, "O9": {"Vzz_1e21_V_per_m2": 8.59, "asymmetry": 0.24, "isotope": "17O", "quadrupole_coupling_size_MHz": 5.32, "highest_NQR_line_MHz": 1.58}, "O10": {"Vzz_1e21_V_per_m2": 8.53, "asymmetry": 0.43, "isotope": "17O", "quadrupole_coupling_size_MHz": 5.28, "highest_NQR_line_MHz": 1.53}, "O11": {"Vzz_1e21_V_per_m2": -7.61, "asymmetry": 0.79, "isotope": "17O", "quadrupole_coupling_size_MHz": 4.71, "highest_NQR_line_MHz": 1.29}, "O12": {"Vzz_1e21_V_per_m2": -7.6, "asymmetry": 0.77, "isotope": "17O", "quadrupole_coupling_size_MHz": 4.71, "highest_NQR_line_MHz": 1.29}, "O13": {"Vzz_1e21_V_per_m2": -6.98, "asymmetry": 0.26, "isotope": "17O", "quadrupole_coupling_size_MHz": 4.32, "highest_NQR_line_MHz": 1.28}, "O14": {"Vzz_1e21_V_per_m2": -7.53, "asymmetry": 0.79, "isotope": "17O", "quadrupole_coupling_size_MHz": 4.66, "highest_NQR_line_MHz": 1.28}, "O15": {"Vzz_1e21_V_per_m2": -7.5, "asymmetry": 0.73, "isotope": "17O", "quadrupole_coupling_size_MHz": 4.65, "highest_NQR_line_MHz": 1.29}, "O16": {"Vzz_1e21_V_per_m2": -7.47, "asymmetry": 0.75, "isotope": "17O", "quadrupole_coupling_size_MHz": 4.62, "highest_NQR_line_MHz": 1.27}, "O17": {"Vzz_1e21_V_per_m2": 8.31, "asymmetry": 0.55, "isotope": "17O", "quadrupole_coupling_size_MHz": 5.15, "highest_NQR_line_MHz": 1.47}, "O18": {"Vzz_1e21_V_per_m2": 8.49, "asymmetry": 0.54, "isotope": "17O", "quadrupole_coupling_size_MHz": 5.25, "highest_NQR_line_MHz": 1.5}, "O19": {"Vzz_1e21_V_per_m2": -6.75, "asymmetry": 0.18, "isotope": "17O", "quadrupole_coupling_size_MHz": 4.18, "highest_NQR_line_MHz": 1.25}, "O20": {"Vzz_1e21_V_per_m2": -7.51, "asymmetry": 0.79, "isotope": "17O", "quadrupole_coupling_size_MHz": 4.65, "highest_NQR_line_MHz": 1.27}, "O21": {"Vzz_1e21_V_per_m2": -6.83, "asymmetry": 0.16, "isotope": "17O", "quadrupole_coupling_size_MHz": 4.23, "highest_NQR_line_MHz": 1.26}, "O22": {"Vzz_1e21_V_per_m2": -8.6, "asymmetry": 0.61, "isotope": "17O", "quadrupole_coupling_size_MHz": 5.32, "highest_NQR_line_MHz": 1.5}, "O23": {"Vzz_1e21_V_per_m2": -7.65, "asymmetry": 0.11, "isotope": "17O", "quadrupole_coupling_size_MHz": 4.74, "highest_NQR_line_MHz": 1.42}, "O24": {"Vzz_1e21_V_per_m2": -6.83, "asymmetry": 0.2, "isotope": "17O", "quadrupole_coupling_size_MHz": 4.23, "highest_NQR_line_MHz": 1.26}}}, "ground_state": {"method": "r²SCAN+U", "program": "our DFT code", "energy_above_hull_meV_per_atom": 23, "magnetic_order": "ferrimagnetic"}, "notes_on_the_results": {"notes": ["The gradient at Ni1, Ni2, Ni3, Ni4, Ni5, Ni6, Ni7, Ni8, Ni9, Ni10, Ni11 and Ni12 is less sure than the known error says. In our repeats of gradients over 0.3 × 10²¹ V/m² that passed our other checks, our DFT code's and VASP's sizes differed by over a quarter at 17 of 48 sites of Ni and 12 of 44 of Ir, against 4% of all others.", "Where the asymmetry is near 1, Vzz's sign and axis say little.", "The remaining notes are on the crystal's structure and ground state.", "The crystal lies 23 meV per atom above another structure of this formula, one from the Materials Project in space group I4_1/a.", "The electrons with a U may settle in several states, and this is the lowest that a search found in this cell."]}, "run_times": {"this_property": ["Our DFT code, r²SCAN+U single point with electric field gradients (42 atoms, 112 k-points, spin-polarised): 8.4 min on 16 vCPUs (AMD EPYC)."]}}